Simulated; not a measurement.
{"formula": "Zr5TaC6", "space_group": "C2/m", "property": "electric field gradients and quadrupole couplings", "method": {"name": "r²SCAN", "program": "dft", "known_error": "In our tests on 74 crystals, 83 quadrupole couplings of various elements lay typically 10% from the measured ones, and within 25% four times in five, though small ones can be far off."}, "notes": ["Spin–orbit coupling is left out, which can move the gradients at and beside Ta. In our tests it moved some heavy elements' by next to nothing, and Bi's in Bi₂Se₃ by over half."], "caution": "Some of these results are doubtful; see the notes after them.", "structure": {"cell": {"a": 5.712, "b": 9.893, "c": 5.713, "beta": 109.48}, "sites": [["Zr", "2a", 0, 0, 0], ["Zr", "4g", 0, 0.3331, 0], ["Zr", "4h", 0, 0.1663, 0.5], ["Ta", "2d", 0, 0.5, 0.5], ["C", "4i", 0.2567, 0, 0.745], ["C", "8j", 0.2439, 0.3374, 0.7443]], "relaxed_in": "r²SCAN", "starting_structure": "a calculated one from the Alexandria database"}, "values": {"sites": null}, "ground_state": {"method": "r²SCAN", "program": "dft", "energy_above_hull_meV_per_atom": 0, "magnetic_order": "none"}, "notes_on_the_results": {"notes": ["The gradients are for atoms at rest. Vzz is the tensor's principal value of largest size, in 10²¹ V/m², and η its asymmetry. C_Q is the size of eQVzz/h, for ¹⁸¹Ta, which has spin 7/2 and Q = +3170 mb (Stone, IAEA, INDC(NDS)-0833, 2021). A site's number counts its element's sites in the structure's order. None is given as a value, since a gradient at Ta didn't settle.", "The gradient at Ta didn't settle, since its Vzz of about +0.41 changes by 0.13 on a coarser mesh of k-points.", "Vzz at other sites: Zr1 +3.10, Zr2 −1.69, Zr3 −0.75, C1 +0.18 (with η = 0.87, so of unsure sign), C2 +0.19.", "At another element's site that isn't called unsure, a coarser mesh of k-points may change the gradient by up to a quarter, or by 0.04 × 10²¹ V/m² where it is small."]}, "run_times": {"this_property": ["r²SCAN single point with electric field gradients, 2 runs (12 atoms): 8 s (576 k-points) and 12 s (11×11×11 k-mesh) on 16 vCPUs (AMD EPYC)."]}}